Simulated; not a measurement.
{"formula": "KCuPuS3", "space_group": "Cmcm", "property": "relaxed structure and formation energy", "method": {"name": "r²SCAN", "program": "dft", "known_error": "On compounds of Pa to Cm in our tests, with or without rVV10, it missed over 50 measured formation enthalpies by 0.07 to 0.08 eV per atom and 147 volumes by 2.2% on average."}, "notes": ["A learned potential took the relaxation's first steps, and DFT finished it. No distortion of lower symmetry was looked for, except any that an order of spins or orbitals brings, so the crystal may be unstable against one.", "The values with spin–orbit coupling rest on a further run, with no atom moved and the spins started along c. All the others leave it out. With Pa to Cm we haven't tested the coupling's effect on the formation energy against measurement, and it can differ much between functionals and between programs.", "The hull is built from a list of measured and predicted phases of these elements, in the same method. Most of those were relaxed by a learned potential and then loosely by DFT, which in a few left the potential's cell as it was.", "In our tests the cohesive energies of 22 transition metals missed by 0.4 eV per atom on average, and a compound carries its elements' errors in proportion.", "In our tests the cohesive energies of Th to Cm missed by up to 1 eV per atom.", "The density takes Pu's mass number as 244.", "A label such as S1 counts that element's sites, in the structure's order.", "The formation energy is relative to bcc K, fcc Cu, distorted δ-Pu (not its usual form, antiferromagnetic in r²SCAN, unlike the real metal) and orthorhombic S₈.", "Our list of phases has no other structure of this formula, so none was compared.", "A partly filled 5f shell has several states in r²SCAN, and a calculation can end in one that is up to 0.1 eV per atom above the lowest, with another gap and another ranking of the magnetic orders.", "The moments on plutonium are the spins alone, without the orbital moment, which opposes the spin and is usually as large or larger. The real moments on plutonium, and their order, may be quite different, or they may vanish. With five 5f electrons plutonium's real moment is about 1 μB at most, and with six it is zero, so a larger spin here doesn't mean a larger real moment.", "Plutonium has no stable isotope, so this crystal is radioactive.", "r²SCAN can choose the wrong magnetic order, or give one to a crystal that really has none."], "caution": "Some of these results are doubtful; see the notes after them.", "values": {"formation_energy_eV_per_atom": -1.509, "energy_above_hull_meV_per_atom": 0, "cohesive_energy_eV_per_atom": 4.32, "band_gap_eV": 0.25, "gap_is_direct": false, "least_direct_gap_eV": 0.5, "density_g_per_cm3": 5.16, "volume_Å3_per_atom": 23.78, "magnetic_order": "ferromagnetic", "kind_of_order_is_decided_in_this_method": false, "net_moment_μB_per_formula_unit": 4.0, "formation_energy_with_spin_orbit_eV_per_atom": -1.517, "band_gap_with_spin_orbit_eV": 0.2, "dimensions_of_bonding": 3, "is_polar": false, "nearest_neighbours_Å": {"Cu–S": 2.28, "Pu–S": 2.7, "K–S": 3.22}, "neighbours": {"K": "8 S (2 at 3.22, 4 at 3.34 and 2 at 3.64 Å)", "Cu": "4 S (2 at 2.28 and 2 at 2.39 Å) [CuS₄ tetrahedron, angles 107 to 115°]", "Pu": "6 S (4 at 2.70 and 2 at 2.71 Å) [PuS₆ octahedron, angles 85 to 95°]", "S1": "2 Cu at 2.39 Å (113° apart), 2 Pu at 2.71 Å and 2 K at 3.22 Å", "S2": "1 Cu at 2.28 Å, 2 Pu at 2.70 Å and 3 K (2 at 3.34 and 1 at 3.64 Å)"}, "shortest_distances_of_other_pairs_Å": {"Cu–Pu": 3.3, "K–Cu": 3.68, "K–K": 3.99, "Cu–Cu": 3.99, "Pu–Pu": 3.99}, "lowest_mixture_of_other_formulas": [{"formula": "K2Cu2PuS4", "space_group": "C2/m", "share_of_atoms": 0.5, "formation_energy_eV_per_atom": -1.314, "structure_is_by_analogy": true}, {"formula": "KCuPu2S4", "space_group": "Cmcm", "share_of_atoms": 0.296, "formation_energy_eV_per_atom": -1.759, "structure_is_from": "Alexandria"}, {"formula": "KPu2S6", "space_group": "Immm", "share_of_atoms": 0.167, "formation_energy_eV_per_atom": -1.569, "structure_is_by_analogy": true}, {"formula": "CuS", "space_group": "R-3m", "share_of_atoms": 0.037, "formation_energy_eV_per_atom": -0.293, "structure_is_from": "our own calculations"}], "energy_above_that_mixture_meV_per_atom": -59}, "structure": {"cell": {"a": 3.994, "b": 13.852, "c": 10.314}, "sites": [["K", "4c", 0, 0.257, 0.25], ["Cu", "4c", 0, 0.5342, 0.25], ["Pu", "4a", 0, 0, 0], ["S", "4c", 0, 0.9394, 0.25], ["S", "8f", 0, 0.3775, 0.5632]], "relaxed_in": "r²SCAN", "before_relaxation": {"source": "a calculated one from the Alexandria database", "space_group": "Cmcm", "cell": {"a": 3.984, "b": 14.041, "c": 10.259}, "sites": [["K", "4c", 0, 0.2574, 0.25], ["Cu", "4c", 0, 0.5352, 0.25], ["Pu", "4a", 0, 0, 0], ["S", "4c", 0, 0.9409, 0.25], ["S", "8f", 0, 0.3784, 0.561]]}}, "notes_on_the_results": {"notes": ["Through its 4 S, Cu shares edges with 4 Pu, and corners with 2 Cu (Cu–S–Cu 113°). Through its 6 S, Pu shares edges with 4 Cu and 2 Pu, and corners with 2 Pu (Pu–S–Pu 144°). That count leaves out K.", "The CuS in the mixture lies 8 meV per atom below a measured form, which is in space group P6_3/mmc (COD 9009723).", "The relaxed crystal is itself among the listed phases, one built by analogy with a form of KCuNpS₃.", "The magnetic order is undecided, since the lowest states are too close to rank with confidence.", "The band gap is indirect, from Γ to the zone-boundary point k = (0.5, 0.5, 0). Both edges of the gap belong to the majority spin. The least direct gap within one spin lies at a point near k = (0.22, 0, 0). r²SCAN puts the filled 5f levels of plutonium too high and the empty ones too low, so the real gap may be much wider than r²SCAN's. Here k is in the reciprocal axes of the conventional cell.", "Spin–orbit coupling changes the gap by at most a third, and on average narrows the direct gaps by under a third of the least one, so the bands are taken not to be inverted by it."]}, "run_times": {"relaxation_and_ground_state": ["The learned potential PET-OMat, first guess at the structure, which DFT may not use (12 atoms): 9 s on 4 vCPUs (AMD EPYC).", "r²SCAN single point, 10 runs (spin-polarised): from 61 s (12 atoms, 48 k-points) to 2.8 min (24 atoms, 20 k-points, light settings) on 4 vCPUs, summing to 17 min.", "r²SCAN single point, 7 runs (spin-polarised): from 21 s (12 atoms, 192 k-points) to 3.0 min (48 atoms, 32 k-points, light settings) on 16 vCPUs, summing to 6.7 min.", "r²SCAN relaxation (12 atoms, 80 k-points, spin-polarised, 7 steps): 54 s on 16 vCPUs (AMD EPYC).", "r²SCAN single point with band energies, 2 runs (12 atoms, 144 k-points, spin-polarised): 29 s (bands at 99 k-points) and 54 s (bands at 26 k-points) on 16 vCPUs.", "r²SCAN single point with band energies (12 atoms, 40 k-points, bands at 15 k-points, spin-polarised): 50 s on 4 vCPUs (AMD EPYC).", "r²SCAN+SOC single point with band energies, 2 runs (12 atoms, 40 k-points): 5.7 min (with a search for the band edges over many further k-points) and 7.7 min (bands at 15 k-points) on 16 vCPUs.", "Together these used 7.2 vCPU-hours."]}}